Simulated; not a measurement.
{"formula": "Ba2GeTe2Se2", "space_group": "P2_1/m", "property": "electronic permittivity and Born charges", "method": {"name": "HSE06 perturbation theory, with the ions held, on the structure from r²SCAN+rVV10", "program": "dft", "known_error": "In our tests of HSE06 on 19 crystals without moments, the electronic permittivity was typically 2% from the measured one, and at worst 35% too low."}, "notes": ["Those differ slightly, which adds to the error of any difference between the runs, and can by itself fail a check.", "The indices and the reflectance, at normal incidence, hold well below the gap and above the vibrations, and the polarisability is by Clausius and Mossotti's relation. A single permittivity is a mean over directions, and the single index and the reflectance follow from the mean electronic permittivity. The principal indices are listed lowest first, and the birefringence is their spread.", "Tensors have x along a and y in the plane of a and b, and a Born tensor is that of the atom at its site's listed position, with a row for each direction of the field. An element's sites are numbered in the structure's order.", "The structure's stability wasn't tested in HSE06.", "The values leave out spin–orbit coupling.", "The remaining notes are on the crystal's structure and ground state.", "Without spin–orbit coupling, a narrow gap in r²SCAN+rVV10 of a compound of Sb, Te, Hg or Tl can be too wide as well as too narrow.", "With spin–orbit coupling a gap in r²SCAN+rVV10 is usually too narrow, so it needn't be nearer the real one than the gap without."], "caution": "Some of these results are doubtful; see the notes after them.", "values": {"electronic_permittivity": 6.1, "refractive_index": 2.47, "principal_refractive_indices": [2.425, 2.444, 2.54], "birefringence": 0.114, "reflectance_below_the_gap": 0.179, "electronic_polarisability_Å3_per_formula_unit": 35.5, "electronic_permittivity_tensor": [[5.93, 0, -0.16], [0, 5.97, 0], [-0.16, 0, 6.4]], "born_charges_e": [{"site": "Ba1", "mean": 2.56, "tensor": [[2.89, 0, -0.28], [0, 2.63, 0], [-0.04, 0, 2.15]]}, {"site": "Ba2", "mean": 2.94, "tensor": [[2.61, 0, 0.24], [0, 2.78, 0], [-0.02, 0, 3.43]]}, {"site": "Ge", "mean": 2.27, "tensor": [[2.16, 0, -0.26], [0, 1.95, 0], [-0.22, 0, 2.71]]}, {"site": "Te1", "mean": -2.08, "tensor": [[-2.5, 0, 0.58], [0, -1.6, 0], [0.79, 0, -2.15]]}, {"site": "Te2", "mean": -1.92, "tensor": [[-1.66, 0, -0.3], [0, -1.52, 0], [-0.54, 0, -2.59]]}, {"site": "Se", "mean": -1.88, "tensor": [[-1.75, -0.03, 0.01], [0.1, -2.12, 0.07], [0.02, -0.02, -1.78]]}]}, "structure": {"cell": {"a": 7.429, "b": 7.211, "c": 9.296, "beta": 108.36}, "sites": [["Ba", "2e", 0.219, 0.25, 0.0546], ["Ba", "2e", 0.2292, 0.25, 0.5568], ["Ge", "2e", 0.7856, 0.25, 0.1989], ["Te", "2e", 0.6062, 0.25, 0.3955], ["Te", "2e", 0.6144, 0.25, 0.9112], ["Se", "4f", 0.0039, 0.0041, 0.7458]], "relaxed_in": "r²SCAN+rVV10", "starting_structure": "a calculated one from the Materials Project"}, "ground_state": {"method": "r²SCAN+rVV10", "program": "dft", "energy_above_hull_meV_per_atom": 0, "magnetic_order": "none"}, "notes_on_the_results": {"notes": ["The field's k-mesh was a little too coarse. So HSE06's response is corrected by two thirds of the change that r²SCAN shows from that mesh to a converged one, since HSE06's electronic permittivity changed by about that share in our tests. Uncorrected, the mean electronic permittivity is 6.02.", "Where the gap without exact exchange is narrow or closed, as it is here, HSE06's electronic permittivity can be far off."]}, "run_times": {"this_property": ["HSE06 single point (14 atoms, 3×3×3 k-mesh): 43 s on 16 vCPUs (AMD EPYC).", "HSE06 DFPT permittivity and Born charges with their ground state (14 atoms, 3×3×3 k-mesh): 22 min on 32 vCPUs (AMD EPYC).", "r²SCAN DFPT permittivity and Born charges with their ground state (14 atoms, 3×3×3 k-mesh): 2.9 min on 16 vCPUs (AMD EPYC).", "r²SCAN DFPT permittivity and Born charges with their ground state (14 atoms, 60 k-points, further k-points of its own for the field's response): 3.7 min on 16 vCPUs (AMD EPYC).", "Together these used 14 vCPU-hours."]}}